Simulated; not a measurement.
{"material": "amorphous SiO₂/largely crystalline HfO₂ with an oxide layer of 75% Ho and 25% Ce", "family": "dipole layers between amorphous silica and largely crystalline hafnia", "design": {"dopant": "Ho", "codopant": "Ce", "share": 25}, "added_cations_1e14_per_cm2": {"Ce": 1.81, "Ho": 5.44}, "method": "Learned potentials made this structure. NEP89 quenched the two films, and PET-MAD relaxed them, and then, with every mass set to 25 u, melted the middle of the stack at 5000 K, held it at 3200 K for 4.5 ps, cooled it to 1400 K in 9 ps and then to 100 K, and relaxed it. r²SCAN in our DFT code at 500 eV (PAW, Γ point, dipole correction) then relaxed it for up to 12 steps, towards 0.12 eV/Å. Atoms tagged 0 stayed where the potentials put them, and those tagged 2 moved as one body. The undoped stacks' and crystalline oxides' values were calculated beforehand in our DFT code, with the same PAW files. A threshold shift is the vacuum step of a blank, which is the same stack with a layer of HfO₂, less this stack's. The learned potential is poor for open 4f shells, so it melted Y in place of Ho, and only the DFT relaxation tells the two apart. There Ho is trivalent, with its 4f electrons held in the core, so their levels are left out of the gap.", "check_against_measurements": "This method missed its check: for six elements, differences between mean shifts were 0.32 V off, where 0.25 was allowed and predicting no change gives 0.44. That supports a large change's direction, and not its size. The other quantities are unchecked. No measured shift was compared for Ce. No measured shift was compared for Ho.", "limits": "There is no silicon channel, gate metal or fixed charge, and the layer was put at the interface by hand. The potentials have no explicit long-range electrostatics. PET-MAD's energies favour large dipoles more than r²SCAN's do, so it probably exaggerates differences between layers. The slab's free faces can set its gap. The melt's height is fixed by an assumed volume for each oxide, which the added thickness mostly repeats.", "note": "This is one small glass. Its step scatters from glass to glass by 0.6 to 1.2 V, depending on the layer, so only the mean of many is a prediction. A state's shares are as our DFT code divides it among the atoms, and another division would give other shares.", "caution": "Some of these results are doubtful; see the notes after them.", "zero_of_the_shifts": "The blank only adds HfO₂ to HfO₂, which should shift nothing, yet its vacuum step lies 0.26 ± 0.05 V from that of the stack with no layer, for an unknown cause. So the zero of these shifts is unsure by about that much, and those from the blank were mostly more negative than the measured ones.", "threshold_shift_of_all_cells_V": {"mean": -0.411, "standard_error": 0.067, "cells": 126, "mean_from_the_stack_with_no_layer": -0.133}, "r2SCAN": {"vacuum_step_hafnia_less_silica_eV": -1.532, "slab_gap_eV": 0.841, "highest_filled_state_shares": {"Si": 0.03, "O": 0.94, "Hf": 0.0, "Ce": 0.0, "Ho": 0.02}, "lowest_empty_state_shares": {"Si": 0.0, "O": 0.05, "Hf": 0.0, "Ce": 0.94, "Ho": 0.0}, "threshold_shift_V": 0.005, "largest_force_left_eV_per_angstrom": 0.07, "dopants": {"Ce": {"effective_coordination_number": 5.89, "oxygen_bond_angstrom": 2.295, "share_of_its_oxygens_on_Si": 0.29, "share_of_its_oxygens_on_Hf": 0.86}, "Ho": {"effective_coordination_number": 4.96, "oxygen_bond_angstrom": 2.22, "share_of_its_oxygens_on_Si": 0.62, "share_of_its_oxygens_on_Hf": 0.38}}, "Si_O_Si_bridges": 38, "oxygens_on_one_Si": 20, "O_O_bonds": 0}, "structure_from_the_learned_potentials": {"cell_angstrom": [10.5, 10.5, 30.0], "elements": "Si Si O O Si O Si O Si Si O O O O O O Si O O Si O O Si O O O O O Si O O O O Si O O Si Si O O Si O Si Si O O Si Si O O O O O O Si O O O O O O O Si O O Si O Si Si O O Si O O O Hf Hf O Hf Hf O Hf Hf O O O O O O Hf O O O O O O O O O Hf Hf O O O Hf Hf O O O Hf O O O O Hf O Hf O O Hf Hf O Hf Hf Hf Hf O O O O O Hf O Hf O O O O O Hf O O O Hf O Ce O Ho O O Ho Ho O O O O Ho O O O Ce O Ho Ho O", "tags": "101011110001111000100001101100000001100111100011101010011100011000010001112212221112122122111221222121121112122221211122121121211122221121211122111111111111111111111", "positions_angstrom": [[0.775, 4.291, 11.971], [3.743, 7.962, 6.506], [9.656, 7.971, 13.835], [6.683, 7.696, 8.401], [8.719, 7.326, 12.61], [1.258, 7.744, 9.891], [6.162, 8.45, 11.535], [2.709, 5.611, 9.53], [7.82, 4.75, 7.559], [2.595, 2.684, 7.836], [5.491, 1.182, 6.672], [10.371, 3.615, 13.084], [0.013, 2.452, 17.227], [4.926, 8.751, 12.551], [6.246, 9.669, 10.469], [7.615, 5.301, 9.078], [2.109, 6.927, 8.816], [10.08, 1.79, 8.672], [6.138, 6.992, 10.77], [6.416, 6.373, 9.286], [4.412, 10.348, 8.634], [3.906, 3.559, 8.155], [4.159, 0.345, 7.098], [6.427, 4.24, 14.829], [4.424, 5.022, 16.318], [9.396, 4.462, 7.396], [4.437, 2.852, 13.122], [4.35, 0.917, 11.009], [6.806, 7.455, 6.789], [1.114, 6.364, 7.684], [6.284, 1.548, 9.169], [2.072, 2.208, 9.272], [2.573, 7.153, 5.654], [4.028, 4.717, 9.276], [5.128, 5.672, 8.623], [0.27, 3.844, 10.428], [10.227, 8.324, 9.877], [6.64, 1.864, 7.603], [7.368, 5.939, 6.534], [2.305, 3.572, 12.108], [0.094, 0.032, 11.581], [8.356, 5.828, 12.921], [5.973, 4.436, 16.37], [9.496, 8.738, 6.861], [3.752, 9.564, 6.206], [1.523, 3.654, 7.162], [4.908, 9.429, 14.085], [0.564, 2.368, 9.844], [4.465, 4.25, 10.782], [0.493, 5.216, 5.466], [7.449, 8.378, 12.547], [6.892, 3.44, 7.326], [1.0, 5.864, 12.139], [9.544, 8.254, 8.422], [1.056, 6.641, 6.092], [9.498, 7.626, 11.151], [10.438, 9.886, 10.102], [0.748, 1.484, 11.211], [3.296, 7.754, 8.07], [2.926, 1.389, 6.945], [8.011, 1.134, 7.206], [1.321, 9.845, 12.417], [3.854, 4.128, 12.31], [10.473, 7.84, 5.909], [5.292, 7.533, 6.174], [9.605, 1.288, 7.178], [10.063, 10.273, 6.796], [5.328, 0.396, 9.875], [0.107, 3.94, 6.458], [7.954, 8.522, 6.319], [10.096, 2.412, 6.07], [9.853, 3.916, 17.494], [0.479, 2.388, 20.784], [5.921, 4.121, 19.111], [1.924, 4.04, 22.717], [8.643, 0.539, 24.099], [6.899, 2.303, 18.941], [4.642, 7.544, 22.523], [3.397, 0.541, 24.108], [6.058, 2.29, 22.998], [8.407, 2.34, 20.551], [1.8, 9.218, 19.147], [9.957, 0.356, 17.036], [9.894, 4.043, 22.512], [3.313, 2.263, 20.557], [9.893, 0.542, 22.516], [4.693, 2.294, 24.475], [8.483, 7.345, 18.55], [4.642, 0.544, 22.521], [0.81, 5.791, 22.998], [8.532, 3.815, 18.49], [6.901, 5.548, 17.08], [8.405, 0.825, 18.473], [9.892, 7.542, 22.513], [1.923, 7.543, 22.718], [3.3, 5.831, 20.798], [9.941, 2.293, 24.473], [7.501, 9.292, 24.522], [7.5, 5.787, 24.528], [9.63, 7.53, 20.36], [6.058, 9.291, 23.0], [0.385, 4.437, 18.725], [3.258, 9.3, 20.619], [2.25, 2.291, 24.534], [1.933, 5.852, 19.367], [9.516, 0.621, 20.405], [3.0, 7.512, 18.854], [2.251, 9.292, 24.533], [0.5, 7.348, 18.844], [3.395, 7.541, 24.11], [7.172, 0.541, 22.707], [4.643, 4.048, 22.523], [1.922, 0.541, 22.72], [0.578, 9.138, 20.819], [0.81, 2.29, 23.002], [5.785, 2.248, 20.806], [6.983, 5.908, 19.045], [5.806, 7.534, 18.862], [9.942, 9.287, 24.473], [8.646, 7.537, 24.099], [9.596, 4.033, 20.444], [7.499, 2.288, 24.522], [4.481, 0.474, 20.356], [4.487, 7.615, 20.413], [0.809, 9.29, 23.001], [3.805, 6.344, 14.971], [7.173, 4.041, 22.708], [3.025, 4.189, 18.866], [5.783, 0.602, 18.784], [5.793, 5.872, 20.876], [7.169, 7.539, 22.715], [3.395, 4.041, 24.109], [9.941, 5.788, 24.47], [8.646, 4.038, 24.098], [0.55, 5.764, 20.896], [8.568, 9.321, 20.322], [4.692, 5.792, 24.485], [5.772, 9.314, 20.848], [2.249, 5.792, 24.529], [4.443, 4.071, 20.45], [0.736, 9.214, 17.15], [8.497, 5.74, 20.514], [4.694, 9.293, 24.479], [6.055, 5.788, 23.006], [3.821, 0.136, 14.08], [1.899, 2.268, 18.953], [9.7, 4.941, 16.273], [2.874, 1.204, 12.421], [3.908, 5.504, 13.172], [6.124, 2.848, 16.924], [5.783, 2.002, 14.681], [8.43, 10.356, 14.088], [1.953, 6.932, 15.04], [3.004, 0.405, 18.719], [9.166, 0.153, 12.193], [6.252, 10.213, 14.552], [1.232, 7.678, 13.117], [0.45, 0.443, 18.994], [8.597, 9.263, 16.683], [4.652, 8.118, 15.021], [9.944, 7.54, 16.689], [10.119, 0.561, 15.186], [8.632, 4.069, 14.194], [7.154, 9.307, 18.599], [7.788, 1.998, 14.166]]}, "structure_after_r2SCAN": {"cell_angstrom": [10.5, 10.5, 30.0], "elements": "Si Si O O Si O Si O Si Si O O O O O O Si O O Si O O Si O O O O O Si O O O O Si O O Si Si O O Si O Si Si O O Si Si O O O O O O Si O O O O O O O Si O O Si O Si Si O O Si O O O Hf Hf O Hf Hf O Hf Hf O O O O O O Hf O O O O O O O O O Hf Hf O O O Hf Hf O O O Hf O O O O Hf O Hf O O Hf Hf O Hf Hf Hf Hf O O O O O Hf O Hf O O O O O Hf O O O Hf O Ce O Ho O O Ho Ho O O O O Ho O O O Ce O Ho Ho O", "tags": "101011110001111000100001101100000001100111100011101010011100011000010001112212221112122122111221222121121112122221211122121121211122221121211122111111111111111111111", "positions_angstrom": [[0.646, 4.324, 11.813], [3.743, 7.962, 6.506], [9.677, 7.904, 13.716], [6.683, 7.696, 8.401], [8.683, 7.341, 12.494], [1.282, 7.744, 9.916], [6.128, 8.461, 11.498], [2.706, 5.609, 9.527], [7.82, 4.75, 7.559], [2.595, 2.684, 7.836], [5.491, 1.182, 6.672], [10.22, 3.615, 12.875], [0.086, 2.499, 16.718], [4.868, 8.753, 12.481], [6.241, 9.684, 10.454], [7.615, 5.301, 9.078], [2.109, 6.927, 8.816], [10.08, 1.79, 8.672], [6.113, 6.997, 10.764], [6.416, 6.373, 9.286], [4.412, 10.348, 8.634], [3.906, 3.559, 8.155], [4.159, 0.345, 7.098], [6.223, 4.223, 14.375], [4.349, 5.063, 16.039], [9.396, 4.462, 7.396], [4.181, 2.914, 13.096], [4.364, 0.952, 11.009], [6.806, 7.455, 6.789], [1.114, 6.364, 7.684], [6.284, 1.548, 9.169], [2.072, 2.208, 9.272], [2.573, 7.153, 5.654], [4.028, 4.717, 9.276], [5.128, 5.672, 8.623], [0.202, 3.894, 10.264], [10.272, 8.377, 9.83], [6.64, 1.864, 7.603], [7.368, 5.939, 6.534], [2.177, 3.642, 11.946], [0.06, 0.059, 11.476], [8.262, 5.853, 12.717], [5.889, 4.465, 15.927], [9.496, 8.738, 6.861], [3.752, 9.564, 6.206], [1.523, 3.654, 7.162], [4.774, 9.481, 13.979], [0.55, 2.398, 9.799], [4.453, 4.267, 10.788], [0.493, 5.216, 5.466], [7.419, 8.404, 12.517], [6.892, 3.44, 7.326], [0.844, 5.889, 11.993], [9.544, 8.254, 8.422], [1.056, 6.641, 6.092], [9.51, 7.724, 11.104], [10.565, 9.933, 9.979], [0.668, 1.549, 11.195], [3.296, 7.754, 8.07], [2.926, 1.389, 6.945], [8.011, 1.134, 7.206], [1.279, 9.87, 12.32], [3.7, 4.197, 12.244], [10.473, 7.84, 5.909], [5.292, 7.533, 6.174], [9.605, 1.288, 7.178], [10.063, 10.273, 6.796], [5.322, 0.412, 9.867], [0.107, 3.94, 6.458], [7.954, 8.522, 6.319], [10.096, 2.412, 6.07], [9.899, 3.95, 16.967], [0.529, 2.465, 20.194], [5.981, 4.188, 18.606], [1.963, 4.107, 22.144], [8.682, 0.606, 23.526], [6.941, 2.351, 18.441], [4.681, 7.611, 21.951], [3.436, 0.608, 23.536], [6.097, 2.357, 22.425], [8.451, 2.399, 20.045], [1.862, 9.281, 18.578], [10.02, 0.405, 16.518], [9.933, 4.11, 21.94], [3.366, 2.318, 19.982], [9.932, 0.608, 21.944], [4.732, 2.361, 23.902], [8.536, 7.398, 17.973], [4.682, 0.611, 21.948], [0.849, 5.858, 22.426], [8.576, 3.821, 17.947], [6.904, 5.555, 16.537], [8.466, 0.895, 17.947], [9.93, 7.609, 21.941], [1.962, 7.61, 22.146], [3.342, 5.909, 20.246], [9.98, 2.36, 23.9], [7.54, 9.359, 23.95], [7.539, 5.854, 23.955], [9.681, 7.592, 19.794], [6.096, 9.358, 22.428], [0.416, 4.533, 18.156], [3.3, 9.353, 20.046], [2.289, 2.358, 23.961], [1.979, 5.921, 18.823], [9.565, 0.688, 19.849], [3.062, 7.559, 18.264], [2.29, 9.358, 23.96], [0.554, 7.426, 18.274], [3.434, 7.608, 23.538], [7.211, 0.608, 22.134], [4.682, 4.115, 21.95], [1.962, 0.608, 22.148], [0.629, 9.188, 20.249], [0.849, 2.357, 22.429], [5.827, 2.297, 20.25], [7.025, 5.985, 18.49], [5.867, 7.614, 18.284], [9.981, 9.354, 23.9], [8.685, 7.604, 23.527], [9.631, 4.094, 19.89], [7.538, 2.355, 23.949], [4.522, 0.527, 19.782], [4.544, 7.68, 19.837], [0.848, 9.357, 22.429], [3.565, 6.413, 14.856], [7.212, 4.108, 22.135], [3.046, 4.252, 18.341], [5.85, 0.643, 18.238], [5.837, 5.964, 20.301], [7.208, 7.606, 22.142], [3.434, 4.108, 23.537], [9.98, 5.855, 23.897], [8.685, 4.105, 23.525], [0.59, 5.836, 20.33], [8.622, 9.38, 19.744], [4.731, 5.858, 23.912], [5.822, 9.373, 20.273], [2.288, 5.858, 23.957], [4.468, 4.137, 19.893], [0.798, 9.282, 16.582], [8.543, 5.799, 19.944], [4.733, 9.36, 23.906], [6.094, 5.855, 22.433], [3.766, 0.248, 13.933], [1.939, 2.323, 18.384], [9.664, 4.937, 15.736], [2.781, 1.275, 12.288], [3.656, 5.621, 13.054], [6.047, 2.882, 16.49], [5.63, 1.961, 14.43], [8.282, 10.412, 13.848], [1.659, 6.935, 14.914], [3.062, 0.467, 18.145], [9.079, 0.046, 11.957], [6.144, 10.172, 14.497], [1.202, 7.698, 12.856], [0.523, 0.494, 18.457], [8.652, 9.354, 16.159], [4.321, 8.207, 14.893], [10.015, 7.578, 16.142], [10.093, 0.685, 14.678], [8.454, 4.051, 13.889], [7.215, 9.374, 18.057], [7.621, 1.969, 13.856]]}, "notes_on_the_results": {"known_limit": "Where our DFT code holds a lanthanide's 4f shell in the core, it uses pslibrary's PAW files with an added f projector. That projector was set by agreement with VASP, so a repeat in VASP isn't wholly independent. "}, "run_times": ["melt and quench of 2 cells with the learned potential PET-MAD, 64 runs (165 atoms): 2,097 to 5,542 s each on 4 vCPUs (AMD EPYC, Intel Xeon).", "r²SCAN relaxation in our DFT code, 128 runs (165 atoms): 341 to 6,477 s each on 16 vCPUs (AMD EPYC, Intel Xeon).", "HSE06 single point in our DFT code, 4 runs (165 atoms): 601 to 777 s each on 16 vCPUs (AMD EPYC)."]}